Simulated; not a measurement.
{"fragment": "CH3OH", "formula": "CH4O", "face": "IrAl(110)", "about": "Part of a network of reactions for the thermal atomic layer deposition of IrAl on itself. The slab was cut from the crystal at rev-vdW-DF2's lattice (a = 3.006 Å), and is 6.5 Å thick, with its lowest 50% of atoms held and Al and Ir outermost. In rev-vdW-DF2 it had the lowest surface energy, by only 1 to 3%, of 8 endings of 5 low-index faces that aren't polar, each in its smallest cell, at chemical potentials midway between those of the film's equilibria with its two neighbouring solids. In rev-vdW-DF2's tests of this slab with Cl, CO and an adatom, a finer k-mesh than the energies' moved an energy of adsorption by up to 0.04 eV (2.2%), a wider cell (where the site was the same) by 0.02 eV (1.0%), and more held layers by 0.08 eV (4.1%), where the percentages are of those energies' mean size.", "method": "Plane-wave PAW DFT. rev-vdW-DF2 made the structures and vibrations, from starts that learned potentials proposed, and r²SCAN+rVV10, optB88-vdW and RPBE are single points on those structures. optB88-vdW is close kin to rev-vdW-DF2, so their agreement shows little, and RPBE has no dispersion, so it binds large fragments too weakly. A star marks what is adsorbed. Each fragment is alone in its cell on a clean face, where a film that grows is crowded and rough. Energies are electronic, with no zero-point energy unless they say so. The slab is Al32Ir32, with its lowest 32 atoms held, in a cell of 1.02 nm² by 25 Å, with a dipole correction. Its k-mesh is 2×2 shifted for structures and 3×3 for energies, which are extrapolated from a Gaussian smearing of 0.2 eV. Each energy had a search for lower electronic states. rev-vdW-DF2's also tested for a magnet, and the other methods have spin only where it found one. Free molecules and solids were relaxed in rev-vdW-DF2 too, in cells and meshes of their own, and each method has one cutoff for them and the slab. Atoms count as bonded within 1.22 times the sum of their covalent radii plus 0.1 Å, and hollows of different stacking aren't told apart. Wavenumbers are with the slab held still, so by the reduced mass the stretch of a bond to one of its atoms is too low, by up to about half where that atom is much the lighter.", "search": "The learned potential PET-MAD relaxed 40 starts, which were made by docking it at random sites. It then tried 16 changes to the lowest. Another learned potential relaxed 96 more starts. DFT relaxed 5 of the proposed structures.", "known_errors": ["Against 9 binding energies of H, O and small molecules on Ru, Rh and Ir, derived from measurements, the mean absolute error was 0.33 eV (29% of the mean size) in rev-vdW-DF2, 0.49 (43%) in r²SCAN+rVV10, 0.33 (29%) in optB88-vdW and 0.29 (25%) in RPBE. In rev-vdW-DF2, all of them were too strong. RPBE's error is mostly that of NH₃ and two alkanes, which it binds too weakly or not at all. In rev-vdW-DF2, 7 differences between them of over 0.2 eV (0.61 on average) were 25% off, and 100% had the right sign. So rev-vdW-DF2 missed our pass mark (0.2 eV and 25%, with differences under 50% off and 85% right in sign). Trends between faces are barely tested. No measured case had a halogen, a precursor or a large ligand, or was on Mo or a compound.", "A random 75 early fragments were searched again, about three times as hard and from another seed. In rev-vdW-DF2 that found a state over 0.1 eV lower (3% of a mean formation energy) in 6 of them, by at most 0.8 eV. The larger ones among them had had about 50 to 65 starts on PET-MAD, where later ones have 112."], "adsorption_energy_eV": {"reaction": "CH3OH(g) → CH3OH*", "rev-vdW-DF2": -0.78, "r²SCAN+rVV10": -0.87, "optB88-vdW": -0.83, "RPBE": -0.25, "range": "0.62 eV, 91% of their mean size (0.09 eV without RPBE)", "signs": "agree"}, "formation_energy_eV": {"reaction": "CH4(g) + H2O(g) → CH3OH* + H2(g)", "rev-vdW-DF2": 0.39, "r²SCAN+rVV10": 0.41, "optB88-vdW": 0.32, "RPBE": 1.03, "range": "0.71 eV, 132% of their mean size (0.09 eV without RPBE)", "signs": "agree"}, "desorption": {"about": "Whole, by detailed balance with an ideal gas, assuming that every collision sticks with no barrier, on 15 sites a nm². It may react sooner. The adsorbate's atoms vibrate harmonically on a rigid slab, with imaginary modes and those under 50 cm⁻¹ raised to that, which understates the entropy of what is loosely bound.", "°C": [200, 300, 400], "rev-vdW-DF2_zero_point_change_on_adsorbing_eV": 0.05, "free_energy_of_adsorption_at_10_Pa_eV": {"rev-vdW-DF2": [0.41, 0.64, 0.88], "r²SCAN+rVV10": [0.32, 0.56, 0.79], "optB88-vdW": [0.36, 0.6, 0.83]}, "log10_rate_constant_per_s": {"rev-vdW-DF2": [8.5, 9.8, 10.6], "r²SCAN+rVV10": [7.6, 9.0, 10.0], "optB88-vdW": [8.0, 9.3, 10.3], "range": [0.9, 0.8, 0.6]}, "unbound_at_this_structure_or_too_weakly_bound_for_a_rate_in": ["RPBE"]}, "in_rev-vdW-DF2": {"bonded": "O to 1 Al", "bonds_to_the_slab_Å": {"O5–Al(s)": [2.01]}, "own_bonds_Å": {"C1–H2": 1.1, "C1–H3": 1.1, "C1–H4": 1.09, "C1–O5": 1.46, "O5–H6": 0.98}, "bader_charge_e": -0.1, "bader_charges_e": {"C1": 0.42, "H2": 0.04, "H3": 0.03, "H4": 0.05, "O5": -1.21, "H6": 0.57}, "work_function_eV": {"clean": 5.22, "with_it": 4.33}, "largest_move_of_a_slab_atom_Å": 0.24, "wavenumbers_cm-1": "58 78 97 143 179 277 495 940 1045 1132 1288 1411 1435 1443 2948 3034 3065 3471", "poses_and_their_eV_above_it_on_the_structures_mesh": [["O to 1 Al", 0.0], ["O to 1 Ir", 0.34]], "structure_Å": "C1 0.00 0.00 3.18; H2 0.84 0.69 3.00; H3 -0.39 0.10 4.20; H4 0.33 -1.03 3.00; O5 -1.08 0.25 2.24; H6 -1.47 1.14 2.36; Al(s) -0.92 0.07 0.24"}, "run_times": ["a search for a fragment's poses with the learned potential PET-MAD (70 atoms): 133 s on 16 vCPUs (AMD EPYC).", "relaxations with a learned potential, and not DFT (70 atoms): 14 s on one shared H100.", "rev-vdW-DF2 relaxation of a slab, 6 runs (64 to 70 atoms): 18 to 349 s each on 16 vCPUs (AMD EPYC, Intel Xeon).", "rev-vdW-DF2 single point on a slab, with a search for lower electronic states, 3 runs (64 to 70 atoms): 13 to 208 s each on 16 vCPUs (AMD EPYC).", "r²SCAN+rVV10 single point on a slab, with a search for lower electronic states, 2 runs (64 to 70 atoms): 79 to 157 s each on 16 vCPUs (AMD EPYC).", "optB88-vdW single point on a slab, with a search for lower electronic states, 2 runs (64 to 70 atoms): 30 to 40 s each on 16 vCPUs (AMD EPYC).", "RPBE single point on a slab, with a search for lower electronic states, 2 runs (64 to 70 atoms): 19 to 30 s each on 16 vCPUs (AMD EPYC).", "rev-vdW-DF2 force constants of an adsorbate by finite differences in the DFT code (70 atoms): 549 s on 16 vCPUs (Intel Xeon)."]}